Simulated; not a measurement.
{"formula": "Au4Bi3Sb", "space_group": "Pm-3m", "property": "Bader charges", "method": {"name": "r²SCAN+rVV10, with Bader's analysis of the density", "program": "our DFT code", "known_error": "In our tests on over 100 crystals, our DFT code's and VASP's mean charges of an element differed by 0.01 e in the median, and by about 0.3 e at most, in perchlorates, where our DFT code's match a calculation with all the electrons."}, "notes": ["A Bader charge is not an oxidation state: in a salt it's usually smaller, and in an alloy it also counts how the atoms share the space.", "Our own script averages the atoms' charges, and gives any maximum of the density on a bond between two like atoms of a non-metal or metalloid to those atoms.", "Electrons between the atoms, as in an electride, count as an atom's unless the density has a maximum there.", "The values leave out spin–orbit coupling."], "structure": {"cell": {"a": 5.807}, "sites": [["Au", "1a", 0, 0, 0], ["Au", "3c", 0, 0.5, 0.5], ["Bi", "3d", 0.5, 0, 0], ["Sb", "1b", 0.5, 0.5, 0.5]], "relaxed_in": "r²SCAN+rVV10", "starting_structure": "a calculated one from the Alexandria database"}, "values": {"mean_charges_e": {"Au": -0.6, "Bi": 0.63, "Sb": 0.49}, "mean_basin_volumes_Å3": {"Au": 24.9, "Bi": 24.1, "Sb": 23.9}}, "ground_state": {"method": "r²SCAN+rVV10", "program": "our DFT code", "energy_above_hull_meV_per_atom": 44, "magnetic_order": "none"}, "run_times": {"this_property": ["Our DFT code, r²SCAN+rVV10 single point with Bader charges (8 atoms, 500 k-points): 14 s on 4 vCPUs (AMD EPYC)."]}}